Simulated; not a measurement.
{"material": "amorphous Ti₀.₉La₀.₁O₁.₉₅ on GaN", "family": "amorphous insulators on GaN and silicon carbide", "design": {"channel": "GaN", "host": "Ti", "guest": "La", "share": 0.1, "nitrogen": 0}, "what": "one cell of amorphous Ti₀.₉La₀.₁O₁.₉₅", "formula": "La4Ti31O68", "method": "Quenched from the melt with the learned potential PET-MAD, which also gave the vibrations, and relaxed with its cell in r²SCAN (our DFT code). The gap with vibrations is from one snapshot, so its difference from the gap at rest is noisy. A gap is at Γ. It passes over one filled level for every 20 anions, and up to as many empty ones that are spread over fewer than ten atoms. The number of empty levels that are passed over is 0 in r²SCAN, 0 in HSE06, and in dielectric-dependent PBE0 0 at rest and 1 in the snapshot. So those four gaps may not all end on the same level. With no empty level passed over in each, and the same filled ones, the gaps would be 3.39, 4.58, 5.16 and 4.98 eV. Our DFT code is version 0.2.0, and VASP is version 6.6.1, in our patched build r10. PET-MAD gives forces in two ways, as the gradient of its energy and by a quicker direct prediction, which needn't agree with it. This cell was quenched with the gradient, and the glasses in the method's own check against measurements with the direct forces. The optical permittivity is from r²SCAN in VASP.", "check_against_measurements": {"summary": "Barriers for holes were compared with 18 photoemission values from three groups, mostly of simple oxides on GaN. A change of insulator within one group's values was 0.63 eV off, against 1.03 eV for predicting no change, but among the metal oxides alone it was hardly better than predicting no change. Barriers for electrons failed the same check (1.6 eV off, no better than no change), and oxynitrides, the interface's own dipole and the other properties are unchecked.", "properties": {"barrier for holes": {"bar": "missed, with an error in a change of 0.63 eV, where 0.5 was allowed and predicting no change gives 1.03", "least_change_taken_as_resolved": "0.65 eV"}}, "failed": {"barrier for electrons": "an error in a change of 1.63 eV, against a bar of 0.50 and 1.60 for predicting no change"}}, "known_limit": "Against 12 measured cases on GaN and SiC, ten of this method's conduction edges were within about 0.8 eV, as often high as low. MgO's was about 3 eV too low, and that of an oxide of Al and Ti 1.5 eV too high. So a change in the barrier for electrons between insulators was no better than predicting none.", "caveats": ["By our own rule, a cell is partly crystallised if its cations' strongest Bragg peak is over half a perfect crystal's. Glassy ones have 0.15 to 0.4 of it, and some lie between.", "The hybrid's gaps of these glasses can miss those of real films by about 2 eV either way. Silica's is 9.9 eV against a measured 8.9 (Afanas'ev and Stesmans, 2000), and MgO's barriers on GaN are 2.3 eV for holes and 0.1 for electrons, against a measured 1.2 and 2.8 (Supardan and colleagues, 2019)."], "quench_ps": 13.8, "partly_crystallised": false, "density_g_cm3": 3.502, "optical_permittivity_zz": 4.339, "gap_ev": {"r2scan": 3.388, "hse06": 4.578, "dielectric_dependent_pbe0": 5.156, "dielectric_dependent_pbe0_with_vibrations": 5.069}, "cations": {"La": {"anions_around": 7.25, "median_bond_angstrom": 2.516}, "Ti": {"anions_around": 5.226, "median_bond_angstrom": 1.895}}, "largest_force_left_ev_angstrom": 0.028, "structure_from_learned_potential": {"lattice_angstrom": [[11.399, 0.0, 0.0], [0.0, 11.399, 0.0], [0.0, 0.0, 11.399]], "sites_fractional": [["O", 0.4438, 0.2377, 0.367], ["Ti", 0.3714, 0.2914, 0.7665], ["Ti", 0.2877, 0.5206, 0.6597], ["O", 0.2133, 0.1296, 0.3298], ["Ti", 0.1079, 0.9184, 0.138], ["O", 0.3653, 0.9074, 0.7361], ["O", 0.7221, 0.317, 0.065], ["Ti", 0.4767, 0.9194, 0.8527], ["O", 0.0886, 0.494, 0.0868], ["O", 0.8755, 0.6741, 0.4875], ["Ti", 0.7998, 0.2581, 0.2098], ["O", 0.755, 0.5132, 0.6134], ["O", 0.8089, 0.4123, 0.2534], ["O", 0.6924, 0.7605, 0.6559], ["Ti", 0.4258, 0.8788, 0.141], ["Ti", 0.0928, 0.7323, 0.7777], ["O", 0.7608, 0.1893, 0.4628], ["O", 0.7905, 0.1023, 0.0973], ["Ti", 0.6611, 0.8869, 0.2855], ["O", 0.4245, 0.3501, 0.8992], ["O", 0.8315, 0.9202, 0.854], ["Ti", 0.4563, 0.0395, 0.6003], ["O", 0.5598, 0.0732, 0.4848], ["O", 0.3949, 0.9581, 0.9982], ["O", 0.9495, 0.923, 0.0618], ["O", 0.5329, 0.7722, 0.8385], ["O", 0.6213, 0.9626, 0.9374], ["O", 0.2379, 0.4954, 0.5113], ["O", 0.9962, 0.1285, 0.4915], ["O", 0.6132, 0.3707, 0.4744], ["Ti", 0.2662, 0.1309, 0.0024], ["Ti", 0.7385, 0.484, 0.1033], ["Ti", 0.8636, 0.9993, 0.1934], ["O", 0.4216, 0.4207, 0.6509], ["O", 0.8949, 0.1461, 0.2785], ["O", 0.0953, 0.7965, 0.3897], ["O", 0.3102, 0.1542, 0.8599], ["Ti", 0.8106, 0.6591, 0.6519], ["O", 0.3795, 0.1628, 0.1223], ["Ti", 0.0007, 0.7811, 0.5232], ["O", 0.8507, 0.6071, 0.0957], ["O", 0.6206, 0.7444, 0.3494], ["O", 0.3089, 0.7359, 0.4491], ["O", 0.4046, 0.755, 0.2604], ["O", 0.8453, 0.3795, 0.8683], ["Ti", 0.2228, 0.7566, 0.3099], ["La", 0.5844, 0.1368, 0.0568], ["O", 0.0307, 0.9931, 0.2551], ["O", 0.1849, 0.2731, 0.0416], ["Ti", 0.8468, 0.2438, 0.9452], ["Ti", 0.6083, 0.2146, 0.4171], ["O", 0.1529, 0.7944, 0.6246], ["Ti", 0.4778, 0.71, 0.4336], ["Ti", 0.0782, 0.3408, 0.1423], ["O", 0.2402, 0.3866, 0.7603], ["Ti", 0.289, 0.4953, 0.3565], ["O", 0.7526, 0.8668, 0.1604], ["O", 0.0888, 0.7548, 0.1494], ["Ti", 0.9757, 0.9763, 0.9073], ["Ti", 0.7218, 0.4802, 0.8214], ["O", 0.5339, 0.9707, 0.2152], ["O", 0.0549, 0.2982, 0.2924], ["O", 0.6506, 0.2089, 0.256], ["O", 0.4889, 0.8191, 0.5508], ["Ti", 0.7169, 0.0315, 0.7962], ["Ti", 0.483, 0.627, 0.1788], ["O", 0.3216, 0.9735, 0.5269], ["O", 0.9224, 0.9092, 0.529], ["La", 0.2658, 0.4712, 0.9529], ["O", 0.6301, 0.5488, 0.1975], ["Ti", 0.5382, 0.7013, 0.6847], ["Ti", 0.0095, 0.636, 0.0713], ["O", 0.4367, 0.554, 0.3351], ["La", 0.7291, 0.5451, 0.4003], ["Ti", 0.5827, 0.4396, 0.6217], ["Ti", 0.8478, 0.0637, 0.5108], ["O", 0.9517, 0.1338, 0.8872], ["O", 0.2013, 0.6006, 0.2822], ["O", 0.5295, 0.7636, 0.0866], ["O", 0.1984, 0.6066, 0.7851], ["Ti", 0.3081, 0.8344, 0.5956], ["O", 0.5658, 0.004, 0.732], ["O", 0.1454, 0.0234, 0.0193], ["Ti", 0.3298, 0.2203, 0.2708], ["O", 0.643, 0.3556, 0.736], ["O", 0.8002, 0.6231, 0.8155], ["O", 0.4191, 0.1792, 0.6523], ["O", 0.2692, 0.3713, 0.2546], ["La", 0.7149, 0.7644, 0.96], ["O", 0.9396, 0.2874, 0.0855], ["O", 0.2594, 0.8949, 0.1983], ["O", 0.0243, 0.6757, 0.9257], ["O", 0.7122, 0.167, 0.8818], ["O", 0.5561, 0.6016, 0.5253], ["O", 0.9675, 0.7083, 0.6838], ["O", 0.0824, 0.8847, 0.8355], ["Ti", 0.0538, 0.1443, 0.347], ["O", 0.3738, 0.6618, 0.6621], ["O", 0.5793, 0.5639, 0.7493], ["O", 0.7941, 0.0641, 0.6604], ["O", 0.3881, 0.5637, 0.0821], ["O", 0.6641, 0.5255, 0.9667], ["O", 0.7762, 0.973, 0.3511]]}, "structure_after_r2scan": {"lattice_angstrom": [[11.429, 0.18, -0.003], [0.18, 11.317, -0.451], [-0.003, -0.451, 11.484]], "sites_fractional": [["O", 0.4551, 0.2048, 0.3992], ["Ti", 0.4718, 0.3177, 0.7358], ["Ti", 0.3035, 0.5274, 0.6556], ["O", 0.2034, 0.1315, 0.3572], ["Ti", 0.0965, 0.912, 0.1452], ["O", 0.3349, 0.8774, 0.7682], ["O", 0.7201, 0.3265, 0.0435], ["Ti", 0.4449, 0.9333, 0.8744], ["O", 0.0963, 0.4788, 0.0693], ["O", 0.8678, 0.6996, 0.4946], ["Ti", 0.8003, 0.2627, 0.185], ["O", 0.7695, 0.5232, 0.5974], ["O", 0.8173, 0.4229, 0.2315], ["O", 0.6939, 0.7814, 0.6753], ["Ti", 0.4124, 0.8677, 0.1587], ["Ti", 0.0945, 0.7265, 0.7791], ["O", 0.7254, 0.1845, 0.4779], ["O", 0.7813, 0.1063, 0.0864], ["Ti", 0.6379, 0.9178, 0.3254], ["O", 0.4707, 0.3158, 0.8959], ["O", 0.8134, 0.9157, 0.8586], ["Ti", 0.4788, 0.0227, 0.5866], ["O", 0.5731, 0.9997, 0.4558], ["O", 0.3596, 0.9242, 0.0186], ["O", 0.9355, 0.9151, 0.0662], ["O", 0.5265, 0.7797, 0.851], ["O", 0.5937, 0.9771, 0.9471], ["O", 0.2359, 0.5013, 0.5136], ["O", 0.97, 0.1489, 0.4813], ["O", 0.6343, 0.4021, 0.4381], ["Ti", 0.2769, 0.096, 0.0233], ["Ti", 0.7442, 0.4918, 0.0939], ["Ti", 0.8435, 0.0033, 0.1892], ["O", 0.4488, 0.431, 0.6], ["O", 0.8799, 0.164, 0.2731], ["O", 0.0847, 0.7892, 0.3962], ["O", 0.3775, 0.0989, 0.9058], ["Ti", 0.8111, 0.6701, 0.6569], ["O", 0.3689, 0.1449, 0.1487], ["Ti", 0.0017, 0.7921, 0.5346], ["O", 0.8572, 0.6081, 0.0868], ["O", 0.61, 0.7637, 0.3551], ["O", 0.3067, 0.7492, 0.4528], ["O", 0.3934, 0.7453, 0.2633], ["O", 0.8362, 0.3758, 0.8468], ["Ti", 0.2146, 0.7525, 0.3147], ["La", 0.5651, 0.1733, 0.0274], ["O", 0.0168, 0.9966, 0.2621], ["O", 0.1973, 0.2535, 0.0264], ["Ti", 0.8347, 0.2433, 0.9201], ["Ti", 0.6113, 0.2461, 0.3959], ["O", 0.1493, 0.7944, 0.6302], ["Ti", 0.4747, 0.7163, 0.4352], ["Ti", 0.0748, 0.3256, 0.1147], ["O", 0.3182, 0.3963, 0.7538], ["Ti", 0.2968, 0.498, 0.3657], ["O", 0.7269, 0.8935, 0.1725], ["O", 0.0851, 0.7445, 0.151], ["Ti", 0.9556, 0.9713, 0.9142], ["Ti", 0.7196, 0.4943, 0.8161], ["O", 0.5098, 0.9661, 0.2332], ["O", 0.0656, 0.2885, 0.2615], ["O", 0.6462, 0.2344, 0.24], ["O", 0.4814, 0.8289, 0.5685], ["Ti", 0.699, 0.0129, 0.7844], ["Ti", 0.4812, 0.6177, 0.1792], ["O", 0.3262, 0.9873, 0.5654], ["O", 0.9383, 0.9316, 0.5497], ["La", 0.2891, 0.427, 0.9474], ["O", 0.6375, 0.5609, 0.1951], ["Ti", 0.54, 0.7285, 0.6965], ["Ti", 0.0162, 0.6253, 0.0606], ["O", 0.443, 0.5588, 0.3428], ["La", 0.7468, 0.5734, 0.3854], ["Ti", 0.5998, 0.4698, 0.592], ["Ti", 0.8357, 0.0633, 0.5065], ["O", 0.9436, 0.1238, 0.875], ["O", 0.2052, 0.5914, 0.2838], ["O", 0.5164, 0.7492, 0.0915], ["O", 0.2022, 0.5998, 0.7714], ["Ti", 0.3033, 0.8379, 0.6144], ["O", 0.5429, 0.9837, 0.7339], ["O", 0.1359, 0.0174, 0.0402], ["Ti", 0.331, 0.1994, 0.3041], ["O", 0.6309, 0.3681, 0.7138], ["O", 0.8021, 0.6281, 0.8158], ["O", 0.4695, 0.1797, 0.6487], ["O", 0.2966, 0.3534, 0.2862], ["La", 0.6971, 0.7823, 0.9792], ["O", 0.9345, 0.2796, 0.061], ["O", 0.2424, 0.8898, 0.2184], ["O", 0.0341, 0.6666, 0.9197], ["O", 0.7017, 0.1622, 0.8628], ["O", 0.5744, 0.6225, 0.5191], ["O", 0.9693, 0.7054, 0.6845], ["O", 0.0691, 0.8813, 0.8447], ["Ti", 0.0415, 0.1501, 0.3436], ["O", 0.382, 0.6665, 0.6523], ["O", 0.5887, 0.58, 0.7366], ["O", 0.7622, 0.0452, 0.6508], ["O", 0.3973, 0.528, 0.0872], ["O", 0.6632, 0.5379, 0.9608], ["O", 0.7898, 0.9795, 0.3623]]}, "run_times": ["r²SCAN and HSE06 on the channel's crystal in our DFT code (4 atoms): 11 s on 16 vCPUs (Intel Xeon).", "melt and quench of the insulator on the channel with PET-MAD, 10 runs (286 atoms): 755 to 1,679 s each on 16 vCPUs (AMD EPYC, Intel Xeon).", "r²SCAN relaxation of the stack in our DFT code, 10 runs (376 atoms): 482 to 861 s each on 16 vCPUs (AMD EPYC, Intel Xeon).", "melt, quench and vibrations of the glass with PET-MAD, on its energy's gradient, 6 runs (103 atoms): 3,712 to 4,238 s each on 4 vCPUs (AMD EPYC).", "r²SCAN relaxation of the glass in our DFT code, 6 runs (103 atoms): 164 to 595 s each on 16 vCPUs (AMD EPYC, Intel Xeon).", "levels of the glass in our DFT code, once with HSE06 and twice with dielectric-dependent PBE0, 6 runs (103 atoms): 295 to 743 s each on 16 vCPUs (AMD EPYC, Intel Xeon)."]}